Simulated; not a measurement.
{"formula": "Pd4Cu2Zn3", "space_group": "P-3m1", "property": "relaxed structure and formation energy", "method": {"name": "r²SCAN", "program": "dft", "known_error": "On alloys and other crystals with few anions or none in our tests, it missed measured formation enthalpies by 0.05 eV per atom and volumes by 1.5% on average. Its competing phases and elements may have used any of our builds. Put on one zero, their energies agreed within 0.13 meV per atom in nine of ten, but about one magnetic run in fifty ended in another state."}, "notes": ["A learned potential took the relaxation's first steps, and DFT finished it. No distortion of lower symmetry was looked for, except any that an order of spins or orbitals brings, so the crystal may be unstable against one.", "The hull is built from a list of measured and predicted phases of these elements, in the same method. Most of those were relaxed by a learned potential and then loosely by DFT, which in a few left the potential's cell as it was.", "In our tests the cohesive energies of 22 transition metals missed by 0.4 eV per atom on average, and a compound carries its elements' errors in proportion.", "The states at the Fermi level are averaged over about 0.1 eV.", "A label such as Pd1 counts that element's sites, in the structure's order.", "The formation energy is relative to fcc Pd (ferromagnetic in r²SCAN, unlike the real metal; the moments lower that metal by about 10 meV per Pd atom), fcc Cu and hcp Zn.", "Our list of phases has no other structure of this formula, so none was compared."], "values": {"formation_energy_eV_per_atom": -0.375, "energy_above_hull_meV_per_atom": 78, "cohesive_energy_eV_per_atom": 3.55, "band_gap_eV": 0.0, "states_at_fermi_level_per_eV_per_atom": 0.25, "unenhanced_sommerfeld_coefficient_mJ_per_K2_per_mol_of_atoms": 0.6, "density_g_per_cm3": 10.18, "volume_Å3_per_atom": 13.57, "magnetic_order": "none", "dimensions_of_bonding": 3, "is_polar": false, "nearest_neighbours_Å": {"Pd–Cu": 2.56, "Pd–Zn": 2.57, "Cu–Zn": 2.6}, "neighbours": {"Pd1": "3 Cu at 2.56 Å, 7 Zn (1 at 2.57, 3 at 2.61 and 3 at 3.05 Å) and 4 Pd (1 at 2.74 and 3 at 2.99 Å)", "Pd2": "4 Zn (3 at 2.59 and 1 at 2.64 Å), 4 Cu (3 at 2.62 and 1 at 2.64 Å) and 6 Pd (3 at 2.97 and 3 at 2.99 Å)", "Cu": "7 Pd (3 at 2.56, 3 at 2.62 and 1 at 2.64 Å) and 7 Zn (1 at 2.60, 3 at 2.97 and 3 at 3.03 Å)", "Zn1": "8 Pd (2 at 2.57 and 6 at 2.59 Å) and 6 Cu at 3.03 Å", "Zn2": "4 Cu (1 at 2.60 and 3 at 2.97 Å), 3 Zn at 2.61 Å and 7 Pd (3 at 2.61, 1 at 2.64 and 3 at 3.05 Å)"}, "lowest_mixture_of_other_formulas": [{"formula": "Pd6CuZn5", "space_group": "Cmmm", "share_of_atoms": 0.667, "formation_energy_eV_per_atom": -0.54, "structure_is_from": "Alexandria"}, {"formula": "Pd2CuZn", "space_group": "Fm-3m", "share_of_atoms": 0.222, "formation_energy_eV_per_atom": -0.421, "structure_is_from": "the Materials Project"}, {"formula": "Cu", "share_of_atoms": 0.111}], "energy_above_that_mixture_meV_per_atom": 78}, "structure": {"cell": {"a": 4.232, "c": 7.875}, "sites": [["Pd", "2c", 0, 0, 0.3262], ["Pd", "2d", "1/3", "2/3", 0.1076], ["Cu", "2d", "1/3", "2/3", 0.7725], ["Zn", "1a", 0, 0, 0], ["Zn", "2d", "1/3", "2/3", 0.4423]], "relaxed_in": "r²SCAN", "before_relaxation": {"source": "a calculated one from the Alexandria database", "space_group": "P-3m1", "cell": {"a": 4.284, "c": 8.002}, "sites": [["Pd", "2c", 0, 0, 0.3262], ["Pd", "2d", "1/3", "2/3", 0.1078], ["Cu", "2d", "1/3", "2/3", 0.7736], ["Zn", "1a", 0, 0, 0], ["Zn", "2d", "1/3", "2/3", 0.4416]]}}, "notes_on_the_results": {"notes": ["No lower state came from starting with parallel spins."]}, "run_times": {"relaxation_and_ground_state": ["The learned potential PET-MAD, first guess at the structure, which DFT may not use (9 atoms): 17 s on 4 vCPUs (AMD EPYC).", "r²SCAN single point, 5 runs (9 atoms): from 6 s (375 k-points, light settings) to 13 s (972 k-points) on 4 vCPUs (AMD EPYC), summing to 43 s.", "r²SCAN relaxation, 2 runs (9 atoms): 10 s (375 k-points, 6 steps) and 14 s (972 k-points, 4 steps) on 16 vCPUs (Intel Xeon).", "r²SCAN single point with band energies (9 atoms, 405 k-points, bands at 202 k-points): 13 s on 16 vCPUs (Intel Xeon).", "Together these used 14 vCPU-minutes."]}}